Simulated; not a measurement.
{"material": "amorphous Ge₁₇In₁₂Te₇₁", "nominal_atomic_percent": {"Ge": 17.0, "In": 12.0, "Te": 71.0}, "how_its_cells_were_made": "A learned potential (a NEP) cooled 6 melts of about 100 atoms (starting temperature 1200 K) at 0.7 K/ps, under 0.3 GPa, and another, PET-MAD, annealed them. VASP, in r²SCAN+rVV10 without spin, then relaxed each glass's atoms and volume at 0 K. The melts were cooled under a load, which was chosen to bring six trial glasses near their measured densities. So fast a quench leaves more disorder than a real glass has, and the composition may really crystallise or unmix.", "cell": "Number 3 of 6. One cell's values scatter about the glass's.", "atoms_in_the_cell": {"Ge": 17, "In": 12, "Te": 71}, "structure": {"method": "A learned potential's quench, last relaxed in r²SCAN+rVV10 by our DFT code.", "cubic_cell_side_angstrom": 15.124, "positions_angstrom": {"Ge": [[7.78, 1.51, 9.86], [10.6, 12.29, 0.88], [2.71, 4.61, 5.34], [5.87, 10.9, 2.43], [1.69, 1.84, 5.99], [0.56, 0.55, 14.0], [10.91, 4.95, 3.42], [12.27, 8.88, 0.29], [13.01, 13.32, 12.78], [7.85, 14.44, 2.52], [2.86, 4.12, 13.9], [2.72, 8.77, 5.28], [1.87, 2.8, 2.1], [6.25, 8.98, 14.08], [10.2, 7.74, 6.37], [9.49, 2.7, 13.02], [0.94, 9.99, 8.89]], "In": [[5.98, 0.85, 14.49], [9.93, 6.68, 12.7], [2.18, 3.46, 9.12], [5.23, 2.71, 6.92], [10.56, 4.27, 9.35], [5.82, 10.63, 6.25], [3.18, 6.8, 1.94], [9.61, 3.67, 6.77], [4.09, 0.76, 3.04], [9.06, 12.1, 5.5], [6.44, 4.8, 12.88], [0.04, 0.17, 9.94]], "Te": [[5.28, 9.1, 8.51], [11.29, 11.03, 6.95], [1.73, 8.71, 0.49], [13.7, 7.01, 1.43], [11.71, 1.33, 9.38], [5.8, 15.09, 10.47], [3.21, 11.04, 0.72], [0.54, 5.16, 7.27], [14.72, 7.14, 12.86], [7.78, 9.85, 4.39], [1.74, 14.8, 4.36], [7.11, 12.87, 7.51], [1.04, 5.13, 3.2], [5.95, 14.06, 4.24], [9.78, 0.29, 11.13], [1.45, 12.07, 7.43], [11.79, 9.89, 3.59], [7.16, 14.12, 12.7], [13.43, 10.98, 1.4], [14.95, 1.28, 3.16], [9.88, 9.54, 1.26], [8.74, 9.52, 13.59], [13.7, 8.89, 8.83], [14.95, 14.18, 1.01], [10.82, 2.61, 4.45], [8.23, 7.45, 10.5], [8.07, 6.0, 5.95], [0.24, 2.81, 10.97], [4.5, 4.64, 0.7], [12.15, 8.63, 12.79], [12.32, 6.35, 5.2], [2.23, 14.37, 11.61], [5.97, 8.28, 1.42], [4.75, 11.08, 13.58], [14.96, 12.15, 14.08], [14.9, 11.22, 5.26], [14.72, 6.64, 10.06], [10.78, 1.22, 14.97], [4.47, 4.91, 8.45], [0.58, 3.18, 14.89], [10.83, 7.17, 8.94], [8.56, 5.14, 14.67], [3.28, 0.92, 7.98], [4.38, 6.91, 4.59], [10.08, 14.09, 3.85], [0.23, 8.52, 4.71], [13.32, 3.86, 6.41], [7.7, 4.12, 10.25], [13.59, 12.89, 10.27], [12.16, 4.77, 1.12], [7.85, 10.9, 9.42], [13.04, 0.85, 13.13], [3.41, 12.32, 10.15], [3.67, 11.06, 4.52], [5.13, 3.17, 4.14], [2.69, 8.19, 7.88], [2.3, 5.96, 12.21], [7.92, 1.68, 1.36], [4.6, 2.64, 12.51], [10.83, 0.01, 7.04], [3.66, 14.95, 0.47], [14.54, 0.96, 7.16], [11.57, 4.27, 12.04], [8.53, 6.02, 3.22], [5.58, 7.37, 12.06], [10.65, 12.39, 13.24], [10.55, 11.67, 9.62], [7.76, 1.44, 7.21], [7.71, 12.58, 0.7], [2.07, 10.15, 11.22], [12.97, 13.44, 6.61]]}}, "density": {"method": "The volume that VASP's r²SCAN+rVV10 gave after the learned potential's quench.", "known_error": "It was about 4% under the measured density in 32 chalcogenide glasses and films.", "g_per_cm3": 5.6}, "thermal_conductivity": {"method": "Calculated by the harmonic theory of Allen and Feldman, in r²SCAN+rVV10 without spin, by our plane-wave PAW DFT code. That relaxed the cell's atoms again at its volume, to 0.003 eV/Å, and found its force constants by perturbation theory, at 300 eV and Γ. They were interpolated to 4×4×4 wavevectors, with the long-ranged forces of the Born charges. A mode's diffusivity sums its couplings to the others by the heat flux, and we gave that sum's delta function a Gaussian's standard deviation of 0.28 meV, which is four spacings of the lower half of the modes. The modes have Bose–Einstein statistics, and the structure is frozen at every temperature. Anharmonicity, the long free paths of sound waves, any electrons' heat and a film's interfaces are left out.", "known_error": "It usually reads low, and it failed its check on changes. For about 35 chalcogenide glasses and films at room temperature, it gave a median of about 0.75 of the measured value, and 0.6 to 1.15 for eight in ten. Most bulk selenides read about 0.7, as did Ge₂Sb₂Te₅, the best-measured film, while one laboratory's films and two Te-rich glasses mostly read high. It followed the changes among bulk Ge–Ga–Se glasses, but among like tellurides it did worse than assuming none. Other temperatures are unchecked, and many such glasses soften or crystallise below 600 K.", "at_300_k_w_per_m_k": 0.131, "along_x_y_and_z_at_300_k_w_per_m_k": [0.143, 0.122, 0.129], "by_temperature_w_per_m_k": {"100 K": 0.124, "150 K": 0.128, "200 K": 0.13, "250 K": 0.131, "300 K": 0.131, "400 K": 0.132, "500 K": 0.132, "600 K": 0.132}}, "dielectric_response": {"method": "Perturbation theory in r²SCAN+rVV10 by our DFT code, on one shifted k-point, with the ions' part from the harmonic modes at Γ. One soft mode can dominate that part in a cell.", "known_error": "These weren't checked against measurements, and defect levels in a quenched cell's gap can inflate them. In 99 chalcogenide cells the electronic constant was a median 6% above that of a method in VASP, and the static one 9%. In this cell, the program warned that the k-points may be too few for this response.", "electronic_dielectric_constant": 15.9, "static_dielectric_constant": 33.9, "mean_born_charges_e": {"Ge": 2.25, "In": 2.88, "Te": -1.03}}, "run_times": ["r²SCAN+rVV10 relaxation, perturbation theory with a field and Allen–Feldman sums in our DFT code (100 atoms): 2,945 s on 16 vCPUs (AMD EPYC)."]}